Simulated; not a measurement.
{"what": "The passage of one Re atom through monolayer 1H-NbS₂ with no defect.", "series": ["Metals through monolayer 1H-NbS₂ with no defect (the metal changes)", "Re through openings in monolayer 1H-NbS₂ (the opening changes)", "Re through sheets with no defect (the sheet changes)"], "method": "Plane-wave PAW DFT in our DFT code, with a smooth cutoff about 420 eV, Gaussian smearing of 0.1 eV, a dipole correction and a search for lower electronic states at each minimum and top. Structures, and every value that names no other method, are from rev-vdW-DF2 on a shifted 2×2 k-mesh, at its own lattice constant. The values of r²SCAN+rVV10, RPBE are single points at those structures, and not their own minima or saddles. RPBE has no dispersion. In our tests r²SCAN+rVV10 made cells of this sheet magnetic with no guest, which is probably false and makes that method's values noisy. Each value under energies includes the change that rev-vdW-DF2 gave on a shifted 4×4 k-mesh. The periodic cell is neutral, with one guest, and the sheet free-standing, with no substrate, metal film or field. Energies are static, with no zero-point or thermal terms, and with collinear spin and no spin–orbit coupling.", "search": "The learned potential PET-MAD-S 1.6 proposed the structures: it dropped the atom on up to ten spots of each face (or of one, where they're alike) and put it at 16 random places in the sheet, all within 2.5 Å of the cell's middle, and relaxed 14 ways through, of which 3 had their minima relaxed in DFT. The minima and tops given here were then relaxed in rev-vdW-DF2, with every atom free and the cell fixed, the tops by a climbing elastic band. The atom was also dropped on any of the usual sites that those lacked in rev-vdW-DF2 itself. The path is the lowest over all those hops, which may be joined through copies by symmetry. Hops that looked far lower than the highest weren't climbed. No path was tried on which the atom stays behind in place of one of the sheet's, so a lower route may exist. The landings and the path were chosen on the coarser k-mesh. In choosing the deepest minimum, one more within 0.15 eV of the lowest was also compared on the finer one.", "lab_check": "The barriers are unchecked, as we found no measured one for a metal's passage through a known opening. Against related measurements, mostly on supported sheets or bulk crystals, r²SCAN+rVV10 missed two of our marks. Taking a top under the free atom's energy plus 0.3 eV as passable, it gave 4 of 5 reported outcomes (3 of them inferred with DFT's help), but not the only one that was blocked, Au at bilayer silica. For K on graphene it gave a binding 46% (0.46 eV) stronger, and a height just over 7% lower, than those on graphite, against marks of 25% and 7%. It met our marks on 6 bond lengths in graphene's holes (1.2% off on average; 4 are EXAFS fits of N-doped carbon powders) and on adatoms' sites and magnetism (5 of 6 right, but not Co's site).", "known_errors": "The search can miss a lower path or minimum. A second one, with other random starts and twice the effort, moved 5 of 58 random cases' barriers by over 0.1 eV: one down by 0.4 eV (53%), and four up by 8 to 14%. Another learned potential led DFT to a barrier over 0.1 eV lower in 2 of 27 (by 4 to 5%), and to such a deeper minimum in 1 of 28 (by 7% of its binding). Cells about twice as large moved 10 barriers by 0.05 eV on average (1.5% of their mean, but 45% of the smallest), and their binding energies by up to 7%, though the cases that depend most on the k-mesh weren't among them. In 4 cases VASP, on the same structures, differed by up to 0.02 eV in the barrier (at most 8%) and up to 0.13 eV in the binding energy (29% of that one).", "definitions": "A minimum counts if the guest has pulled none of the sheet's atoms from its place, or else only where no other was found. A landing is the lowest such one that an atom dropped from that side relaxed into, which can lie within the sheet, or at which the proposed paths stopped at over 2.1 Å from the middle on that side, if the way from there has the same top. A barrier is the path's top over that landing, so it leaves out the energy to get away again afterwards. The binding energy is the free atom's and the empty sheet's, less that of the deepest minimum that counts, which needn't lie on the path. A height is over the sheet's middle plane, as that lies about the atom. The solid metal is hcp Re.", "empty_sheet": {"cell": "Nb16S32", "unstrained_lattice_constant_A": 3.332, "faces_are_alike": true, "widest_straight_channel_radius_to_the_nuclei_A": 1.91, "cell_moment_muB": {"rev-vdW-DF2": 0.0, "r²SCAN+rVV10": 0.0, "RPBE": 0.03}, "work_function_of_the_upper_face_eV": 6.26}, "free_atom_moment_muB": {"rev-vdW-DF2": 5.0, "r²SCAN+rVV10": 5.0, "RPBE": 5.0}, "energies": {"barrier_from_above_eV": {"rev-vdW-DF2": 2.6, "r²SCAN+rVV10": 2.78, "RPBE": 2.76}, "binding_energy_eV": {"rev-vdW-DF2": 6.71, "r²SCAN+rVV10": 5.98, "RPBE": 5.61}, "top_over_the_free_atom_eV": {"rev-vdW-DF2": -4.11, "r²SCAN+rVV10": -3.19, "RPBE": -2.86}, "deepest_minimum_over_the_solid_metal_eV": {"rev-vdW-DF2": 1.37}, "top_over_the_solid_metal_eV": {"rev-vdW-DF2": 3.97}}, "rates": {"about": "log₁₀ of the passages a second of an atom at the upper landing, by Arrhenius's law with an assumed, and not calculated, attempt frequency of 10¹³ per second. It leaves out getting away on the far side, and the atom's leaving by easier ways.", "at_100_C": {"rev-vdW-DF2": -22.1, "r²SCAN+rVV10": -24.5, "RPBE": -24.3, "spread_in_decades": 2.4}, "at_400_C": {"rev-vdW-DF2": -6.5, "r²SCAN+rVV10": -7.8, "RPBE": -7.7, "spread_in_decades": 1.3}}, "top_of_the_path": {"nearest_neighbours_A": {"S": [2.37, 2.37, 2.39, 2.46, 2.51, 2.52], "Nb": [2.52, 2.53, 2.57]}, "guest_hirshfeld_moment_muB": 0.0, "guest_bader_charge_e": 0.67, "sheet_bonds_opened": ["Nb–S from 2.48 to 3.72 Å"], "largest_move_of_a_sheet_atom_A": 1.1, "cell_moment_muB": {"rev-vdW-DF2": 0.0, "r²SCAN+rVV10": 0.81, "RPBE": 0.0}, "work_function_of_the_upper_face_eV": 6.06, "energy_of_bending_the_sheet_alone_eV": 5.32}, "structures": {"about": "Cartesian positions in Å, from rev-vdW-DF2, of the guest and of 24 of the sheet's atoms about its way.", "cell": [[13.329, 0.0, 0.0], [-6.664, 11.543, 0.0], [0.0, 0.0, 17.0]], "empty": ["Nb 0.02 1.92 0.00", "S 1.66 0.96 1.58", "S 1.66 0.96 -1.58", "S -0.01 3.85 1.56", "S -0.01 3.85 -1.56", "Nb 3.37 -3.85 0.00", "Nb 1.66 -0.95 0.00", "S 3.32 -1.92 1.56", "S 3.32 -1.92 -1.56", "Nb 3.31 1.93 0.00", "S 4.99 0.97 1.55", "S 4.99 0.97 -1.55", "Nb 5.02 -0.99 0.00", "S -3.34 -1.92 1.56", "S -3.34 -1.92 -1.56", "Nb -3.35 1.93 0.00", "S -1.67 0.96 1.55", "S -1.67 0.96 -1.55", "Nb -0.02 -3.84 0.00", "S 1.66 -4.81 1.55", "S 1.66 -4.81 -1.55", "Nb -1.66 -0.98 0.00", "S 0.00 -1.92 1.57", "S 0.00 -1.92 -1.57"], "top_of_the_path": ["Re 0.18 -0.05 0.09", "Nb 0.04 2.46 0.12", "S 1.58 1.14 1.61", "S 1.74 0.79 -1.49", "S -0.02 4.11 1.75", "S 0.03 4.02 -1.61", "Nb 3.48 -4.01 -0.07", "Nb 1.95 -1.75 -0.70", "S 3.27 -1.89 1.28", "S 3.81 -2.11 -2.01", "Nb 3.31 2.01 0.01", "S 4.93 0.93 1.51", "S 4.99 1.03 -1.61", "Nb 5.04 -0.92 -0.16", "S -3.55 -2.02 1.75", "S -3.53 -1.99 -1.56", "Nb -3.29 1.89 0.09", "S -1.55 0.90 1.64", "S -1.50 0.94 -1.41", "Nb -0.03 -3.93 0.05", "S 1.71 -4.80 1.57", "S 1.63 -4.73 -1.62", "Nb -2.11 -1.14 0.11", "S 0.05 -1.93 1.53", "S -0.32 -1.91 -1.55"]}, "run_times": ["relaxation with rev-vdW-DF2 in our DFT code (3 atoms): 11 s on 8 vCPUs (AMD EPYC).", "starting structures, relaxed by the learned potential PET-MAD-S 1.6 (48 atoms): 43 s on 4 vCPUs (AMD EPYC).", "rev-vdW-DF2 relaxations in our DFT code, with searches for lower electronic states, 20 runs (48 to 49 atoms): 61 to 765 s each on 16 vCPUs (AMD EPYC, Intel Xeon).", "a search for resting places and paths, by the learned potential PET-MAD-S 1.6 (49 atoms): 1,272 s on 8 vCPUs (AMD EPYC).", "rev-vdW-DF2 climbing elastic band in our DFT code, with a search for lower electronic states at its top, 4 runs (49 atoms): 525 to 859 s each on 16 vCPUs (AMD EPYC, Intel Xeon).", "single points in our DFT code, with searches for lower electronic states, by rev-vdW-DF2, r²SCAN+rVV10, RPBE, 5 runs (1 to 49 atoms): 68 to 1,831 s each on 16 vCPUs (AMD EPYC, AMD EPYC 9755, Intel Xeon).", "single points in our DFT code, with searches for lower electronic states, by rev-vdW-DF2 (48 atoms): 101 s on 16 vCPUs (AMD EPYC).", "rev-vdW-DF2 relaxation of the solid metal in our DFT code (2 atoms): 13 s on 8 vCPUs (Intel Xeon)."]}